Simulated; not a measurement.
{"formula": "C6H12CuN4OS2", "space_group": "Cc", "property": "band gap", "method": {"name": "HSE06, without phonons or spin–orbit coupling", "program": "dft", "known_error": "In our tests on nine magnetic oxides of copper, HSE06's gap was always wider than the measured one, by 1.4 eV on average."}, "notes": ["The least direct gap is taken within one spin.", "Excitations within a partly filled d shell can absorb light far below this gap.", "Coordinates of k are in the reciprocal axes of the conventional cell.", "The remaining notes are on the crystal's structure and ground state.", "r²SCAN binds monovalent Cu in oxides too weakly against divalent Cu and the metal, by about 0.1 eV for each Cu atom in our test against measurement. So it makes Cu₂O unstable against CuO and Cu, though the real one is stable.", "r²SCAN+rVV10 can choose the wrong magnetic order, or give one to a crystal that really has none."], "caution": "The crystal's structure or ground state is in some doubt; see the notes after the results.", "values": {"band_gap_eV": 3.63, "gap_type": "indirect, but nearly direct", "valence_top_at": "zone-boundary point k = (0, 1, 0)", "conduction_bottom_at": "zone-boundary point k = (0.5, 0.5, −0.5)", "least_direct_gap_eV": 3.64, "least_direct_gap_at": "zone-boundary point k = (0.5, 0.5, −0.5)", "sizes_of_the_largest_moments_within_atomic_spheres_μB": {"Cu": 0.72}}, "structure": {"cell": {"a": 7.201, "b": 14.312, "c": 10.845, "beta": 95.77}, "sites": [["Cu", "4a", -0.0054, 0.1564, -0.0015], ["C", "4a", 0.0531, 0.2199, 0.2728], ["C", "4a", 0.0697, 0.0162, 0.8168], ["C", "4a", 0.0658, 0.2771, 0.799], ["C", "4a", 0.093, 0.1801, 0.7479], ["C", "4a", 0.2168, 0.4871, 0.5853], ["C", "4a", 0.2532, 0.0072, 0.8968], ["O", "4a", 0.2256, 0.041, 0.0172], ["N", "4a", 0.03, 0.199, 0.1677], ["N", "4a", 0.1144, 0.2713, 0.9345], ["N", "4a", 0.3133, 0.4387, 0.5326], ["N", "4a", 0.4952, 0.3877, 0.3211], ["H", "4a", 0.0434, 0.175, 0.6494], ["H", "4a", 0.0869, -0.0038, 0.7212], ["H", "4a", 0.0749, 0.3291, 0.9806], ["H", "4a", 0.152, 0.3282, 0.7558], ["H", "4a", 0.2415, 0.1629, 0.758], ["H", "4a", 0.2563, 0.2657, 0.9528], ["H", "4a", 0.2925, 0.0668, 0.4007], ["H", "4a", 0.3356, 0.0247, 0.073], ["H", "4a", 0.3653, 0.0465, 0.8593], ["H", "4a", 0.3569, 0.3898, 0.2881], ["H", "4a", 0.4199, 0.2015, 0.282], ["H", "4a", 0.4668, 0.4698, 0.8518], ["S", "4a", 0.0839, 0.4445, 0.1585], ["S", "4a", 0.0893, 0.2507, 0.4172]], "relaxed_in": "r²SCAN+rVV10", "starting_structure": "a measured one from the Crystallography Open Database"}, "ground_state": {"method": "r²SCAN+rVV10", "program": "dft", "energy_above_hull_meV_per_atom": 201, "band_gap_eV": 1.79, "magnetic_order": "ferromagnetic", "kind_of_order_is_decided_in_this_method": false}, "notes_on_the_results": {"notes": ["Both edges belong to the minority spin.", "The remaining notes are on the crystal's structure and ground state.", "Its volume ends 5% smaller than in the measured structure from which it began. The calculation leaves out thermal and zero-point expansion.", "The magnetic order is undecided, since the lowest states are too close to rank with confidence."]}, "run_times": {"this_property": ["HSE06 single point with band energies (52 atoms, 18 k-points, bands at 6 k-points, spin-polarised): 80 s on 16 vCPUs (AMD EPYC)."]}}